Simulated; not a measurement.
{"formula": "Cu2MnSnTe2S2", "space_group": "C2", "property": "magnetic ground state among collinear orders", "method": {"name": "r²SCAN", "program": "dft", "known_error": "On insulators without a U in our tests, it told rightly whether a magnet has a net moment or is an antiferromagnet in 124 of 135, missed measured ordered moments by 0.4 μB on average, and gave an order to 9 of 22 that really have none. Its competing phases and elements may have used any of our builds. Put on one zero, their energies agreed within 0.13 meV per atom in nine of ten, but about one magnetic run in fifty ended in another state."}, "notes": ["The moments are spins alone, and a site's is that within a sphere whose radius is about 0.4 of its atom's shortest bond.", "The values with spin–orbit coupling rest on a further run, with no atom moved and the spins started along c. All the others leave it out."], "caution": "Some of these results are doubtful; see the notes after them.", "structure": {"cell": {"a": 12.873, "b": 5.808, "c": 5.839, "beta": 116.17}, "sites": [["Cu", "4c", 0.2499, 0, 0.3007], ["Mn", "2a", 0, 0.4508, 0], ["Sn", "2b", 0, 0.0262, 0.5], ["Te", "4c", 0.1405, 0.7433, 0.8964], ["S", "4c", 0.1335, 0.2531, 0.3818]], "relaxed_in": "r²SCAN", "starting_structure": "a calculated one from the Open Quantum Materials Database"}, "values": {"magnetic_order": "antiferromagnetic", "kind_of_order_is_decided_in_this_method": true, "net_moment_μB_per_formula_unit": 0.0, "site_moments_μB": {"Mn": [4.16, -4.16]}, "with_spin_orbit": {"sizes_of_spin_moments_μB": {"Mn": 4.15}}, "without_it_on_the_same_k_points": {"sizes_of_spin_moments_μB": {"Mn": 4.16}}, "list_of_orders": [{"order": "the ground state's order (spins opposed in none of the Mn–Mn pairs at 5.81 Å, all at 5.84 Å and none at 7.06 Å)", "energy_meV_per_magnetic_atom": -14.0}, {"order": "spins opposed in all of the Mn–Mn pairs at 5.81 Å, none at 5.84 Å and half at 7.06 Å", "energy_meV_per_magnetic_atom": -13.6}, {"order": "spins opposed in none of the Mn–Mn pairs at 5.81 Å, all at 5.84 Å and all at 7.06 Å", "energy_meV_per_magnetic_atom": -11.4}, {"order": "spins opposed in none of the Mn–Mn pairs at 5.81 Å, none at 5.84 Å and all at 7.06 Å", "energy_meV_per_magnetic_atom": -6.1}, {"order": "parallel spins", "energy_meV_per_magnetic_atom": 0}]}, "ground_state": {"method": "r²SCAN", "program": "dft", "energy_above_hull_meV_per_atom": 72}, "notes_on_the_results": {"notes": ["By their coarse meshes of k-points, the list's energies can be several meV off.", "Spins are parallel out to 5.81 Å, and opposed in all of the Mn–Mn pairs at 5.84 Å and in none at 7.06 Å. The spins form alternating (001) layers, 5.2 Å apart.", "This is the lowest state found from six collinear starts. The list's distances and energies, per Mn, are from rougher runs with fewer k-points, on the structure relaxed from parallel spins. With the full k-points, and relaxed only where that promised a gain, this state lies 14.0 meV per Mn below parallel spins. Relaxing this order promised next to no gain, so its structure is the one to which the parallel start relaxed. The list leaves out further states, from −6.0 up. In the list, the state at 0 is a metal.", "Without a U, the gap in r²SCAN of a compound with moments on an open d shell can be several times too narrow."]}}